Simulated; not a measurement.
{"formula": "Ti2V3W2", "space_group": "R-3m", "property": "orbital make-up of the electronic states", "method": {"name": "r²SCAN, with Löwdin's projections of the states", "program": "our DFT code", "known_error": "In our tests on 61 crystals, our DFT code and VASP agreed within 0.05 eV on a centre and 1 point on a share nine times in ten, but another choice of orbitals often changes a share by 10 to 60% of itself, and typically moves a centre by 0.1 eV, or by 0.3 for an early metal's d and 0.7 for a metal's p."}, "notes": ["Our DFT code projects the states on free atoms' orbitals, made orthogonal by Löwdin's method, and our own script averages over energy, so counts and shares are approximate.", "A shell's centre is the mean energy of the middle 80% of its filled states, over all its element's atoms, and its marks are the means around their 10% and 90% points. Its count includes its share of the bonds, so a formally empty shell has one too.", "Energies are from the Fermi level, and states are counted down to −17 eV. A shell may have gaps between its marks, so its centre is a mean and needn't be a level. Weight in a distant band can pull a mark far out, and the centre too.", "Densities of states are of both spins, and are converged to about 5%, except beside narrow peaks and in dips. Those at the Fermi level are averaged over about 0.1 eV, so beside a steep edge they take in its tail.", "The rest of the states lies in shells that aren't named, such as most elements' outer s, or in no orbital, as between the atoms. Most metals' empty p shells aren't projected on, so their neighbours' counts and shares take in part of that weight.", "These states are calculated without spin–orbit coupling, which would split W 5d.", "The remaining notes are on the crystal's structure and ground state.", "A non-collinear magnetic order, of which none was calculated, may be lower.", "r²SCAN can give a metal moments that are too large, or that the real one lacks, and can choose the wrong order.", "r²SCAN's large moments on V made several metals' volumes over 5% too large in our tests."], "values": {"filled_shells": {"Ti 3d": {"electrons_per_atom": 2.9, "centre_eV": -1.59, "lower_mark_eV": -3.5, "upper_mark_eV": -0.3}, "V 3d": {"electrons_per_atom": 3.9, "centre_eV": -1.56, "lower_mark_eV": -3.1, "upper_mark_eV": -0.4}, "W 5d": {"electrons_per_atom": 5.1, "centre_eV": -2.18, "lower_mark_eV": -3.7, "upper_mark_eV": -0.7}}, "states_at_the_fermi_level_per_eV_per_atom": 0.92, "mean_states_per_eV_per_atom_in_ranges_from_the_fermi_level": {"−1.5 to 0 eV": 1.34, "−0.3 to 0 eV": 1.08, "0 to 0.3 eV": 0.9, "0 to 1.5 eV": 0.8}, "shares_at_the_fermi_level_percent": {"V 3d": 39, "Ti 3d": 31, "W 5d": 13, "the rest": 17}, "states_at_the_fermi_level_per_eV_per_atom_of_its_element": {"Ti 3d": 1.0, "V 3d": 0.85, "W 5d": 0.41}}, "structure": {"cell": {"a": 4.398, "c": 19.078}, "sites": [["Ti", "6c", 0, 0, 0.425], ["V", "3a", 0, 0, 0], ["V", "6c", 0, 0, 0.2866], ["W", "6c", 0, 0, 0.1432]], "relaxed_in": "r²SCAN", "starting_structure": "a calculated one from the Alexandria database"}, "ground_state": {"method": "r²SCAN", "program": "our DFT code", "energy_above_hull_meV_per_atom": 33, "magnetic_order": "antiferromagnetic"}, "notes_on_the_results": {"notes": ["Within 1.5 eV of the Fermi level the density of states, per eV and atom and averaged over about 0.1 eV, is highest (1.78) at −1.45 eV. It stays above half of that from −2.08 to +0.08 eV, which reaches beyond those 1.5 eV. Within 1.5 eV of the Fermi level it is lowest (0.50) at +0.95 eV."]}, "run_times": {"this_property": ["Our DFT code, r²SCAN single point with density of states (14 atoms, 9×9×9 k-mesh, 17×17×17 k-mesh for the density of states, spin-polarised): 2.9 min on 16 vCPUs (Intel Xeon)."]}}